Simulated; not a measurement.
{"formula": "V2F7", "space_group": "C2/c", "property": "electronic permittivity and Born charges", "method": {"name": "HSE06 perturbation theory, with the ions held, on the structure from r²SCAN+U (U = 1 eV on V), in its magnetic order", "program": "dft", "known_error": "In our tests of HSE06 on 15 magnetic insulators, beside four in which it gave no value or didn't finish, the electronic permittivity was typically 6% from the measured one, and no crystal's mean error was much over 10%, except in two compounds of Eu, whose values were 20 and 51% too high."}, "notes": ["The indices and the reflectance, at normal incidence, hold well below the gap and above the vibrations, and the polarisability is by Clausius and Mossotti's relation. A single permittivity is a mean over directions, and the single index and the reflectance follow from the mean electronic permittivity. The principal indices are listed lowest first, and the birefringence is their spread.", "Tensors have x along a and y in the plane of a and b, and a Born tensor is that of the atom at its site's listed position, with a row for each direction of the field. An element's sites are numbered in the structure's order.", "The structure's stability wasn't tested in HSE06.", "The remaining notes are on the crystal's structure and ground state.", "In our tests on five chlorides and bromides, the gap in r²SCAN with a U was up to 1.5 eV too narrow. We have tested no fluoride, whose gap may be several eV too narrow.", "r²SCAN+U can choose the wrong magnetic order, or give one to a crystal that really has none.", "With a U, an order of the d orbitals can distort a crystal far more than it really does."], "caution": "Some of these results are doubtful; see the notes after them.", "values": {"electronic_permittivity": 2.31, "refractive_index": 1.52, "principal_refractive_indices": [1.512, 1.513, 1.539], "birefringence": 0.027, "reflectance_below_the_gap": 0.043, "electronic_polarisability_Å3_per_formula_unit": 9.36, "electronic_permittivity_tensor": [[2.36, 0, 0.03], [0, 2.29, 0], [0.03, 0, 2.3]], "born_charges_e": [{"site": "V1", "mean": 3.68, "tensor": [[3.96, 0.42, -0.06], [0.25, 3.05, -0.32], [0, -0.47, 4.01]]}, {"site": "V2", "mean": 4.29, "tensor": [[4.29, 0.24, 0.32], [0.66, 4.45, 0.45], [0.24, 0.15, 4.12]]}, {"site": "F1", "mean": -1.21, "tensor": [[-1.22, 0, 0.84], [0, -0.57, 0], [0.85, 0, -1.84]]}, {"site": "F2", "mean": -1.22, "tensor": [[-2.2, -0.82, 0.03], [-0.84, -0.9, -0.03], [0.04, -0.01, -0.56]]}, {"site": "F3", "mean": -1.22, "tensor": [[-0.73, -0.32, -0.54], [-0.33, -0.9, -0.74], [-0.55, -0.75, -2.01]]}, {"site": "F4", "mean": -0.94, "tensor": [[-0.59, -0.15, -0.04], [-0.16, -1.67, -0.15], [-0.04, -0.15, -0.57]]}]}, "structure": {"cell": {"a": 12.975, "b": 6.544, "c": 7.307, "beta": 123.98}, "sites": [["V", "4a", 0, 0, 0], ["V", "4c", 0.25, 0.25, 0], ["F", "4e", 0, 0.0992, 0.25], ["F", "8f", 0.1229, 0.2018, 0.0545], ["F", "8f", 0.1312, 0.1923, 0.6933], ["F", "8f", 0.2098, 0.4932, 0.4532]], "relaxed_in": "r²SCAN+U (U = 1 eV on V)", "starting_structure": "a calculated one from the Materials Project"}, "ground_state": {"method": "r²SCAN+U", "program": "dft", "energy_above_hull_meV_per_atom": 7, "magnetic_order": "antiferromagnetic"}, "notes_on_the_results": {"notes": ["Where the gap without exact exchange is narrow or closed, as it is here, HSE06's electronic permittivity can be far off.", "The remaining notes are on the crystal's structure and ground state.", "The crystal's relaxation began in space group Imma with 18 atoms in the primitive cell, and didn't keep that symmetry."]}, "run_times": {"this_property": ["HSE06 single point (18 atoms, 36 k-points, spin-polarised): 8.7 min on 16 vCPUs (Intel Xeon).", "HSE06 DFPT permittivity and Born charges with their ground state (18 atoms, 36 k-points, further k-points of its own for the field's response, spin-polarised): 9.6 min on 32 vCPUs (Intel Xeon).", "Together these used 7.5 vCPU-hours."]}}